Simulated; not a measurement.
{"material": "amorphous Zn₅₆Ge₃₀W₁₄ oxide", "nominal_atomic_percent": {"Ge": 11.63, "O": 61.24, "W": 5.43, "Zn": 21.71}, "how_its_cells_were_made": "The learned potential PET-MAD-S 1.6 cooled 6 melts of about 100 atoms (starting temperature 3000 to 3500 K) at 66 to 77 K/ps, with its pressure corrected to DFT's, to 45% of their starting temperature, and then to 300 K in a few ps. VASP, in r²SCAN+rVV10 without spin, then relaxed each glass's atoms and volume at 0 K. Springs kept the hot anions from pairing. So fast a quench leaves more disorder than a real glass has, and the composition may really crystallise or unmix.", "cells": 6, "density": {"method": "The volume that VASP's r²SCAN+rVV10 gave after the learned potential's quench.", "known_error": "It was 4% from the measured density (root mean square) in 45 oxide glasses and dense films.", "g_per_cm3": 5.46}, "thermal_conductivity": {"method": "Calculated by the harmonic theory of Allen and Feldman, in r²SCAN+rVV10 without spin, by our plane-wave PAW DFT code. That relaxed each cell's atoms again at its volume, to 0.003 eV/Å, and found its force constants by perturbation theory, at 500 eV and Γ. They were interpolated to 4×4×4 wavevectors, with the long-ranged forces of the Born charges. A mode's diffusivity sums its couplings to the others by the heat flux, and we gave that sum's delta function a Gaussian's standard deviation of 0.98 to 1.1 meV, which is four spacings of the lower half of the modes. The modes have Bose–Einstein statistics, and the structure is frozen at every temperature. Anharmonicity, the long free paths of sound waves, any electrons' heat and a film's interfaces are left out.", "known_error": "It usually reads low, and it failed its check on films. For about 55 bulk oxide glasses at room temperature, it gave a median 0.8 of the measured value, and 0.65 to 1.1 for eight in ten. About a quarter of those were measured as diffusivities, which we multiplied by our own heat capacities. For 19 oxide and nitride films the median was 0.8 too, but that range was 0.5 to 1.6, and it predicted the changes between one laboratory's films no better than assuming none. In–Zn and In–Ga–Zn oxides read 0.45 to 0.75, and no oxide of Hf or Zr could be checked. Other temperatures are nearly unchecked, and the cold values can be much lower still, as Si₃N₄'s was at 100 K.", "numerical_tests": "In tests on three to fourteen oxide cells each, other k-points, a higher cutoff or HSE06 moved the value at 300 K by under 2%. Twice the atoms moved Al₂O₃'s by 2%, and SiO₂'s by −1 ± 8%. VASP's force constants, with our own sum, agreed within 3% in two cells.", "at_300_k_w_per_m_k": 0.631, "its_standard_error_over_the_cells": 0.02, "by_cell_at_300_k_w_per_m_k": {"1": 0.547, "2": 0.652, "3": 0.622, "4": 0.65, "5": 0.69, "6": 0.625}, "thermal_diffusivity_at_300_k_mm2_per_s": 0.262, "by_temperature_w_per_m_k": {"100 K": 0.384, "150 K": 0.487, "200 K": 0.553, "250 K": 0.599, "300 K": 0.631, "400 K": 0.673, "500 K": 0.697, "600 K": 0.711}}, "minimum_thermal_conductivity": {"method": "Cahill and Pohl's formula, for comparison, with the speeds of sound from Voigt's averages of VASP's r²SCAN+rVV10 elastic constants. For those a learned potential proposed how the ions follow a strain.", "known_error": "For about 75 oxides and nitrides, the value at 300 K was a median 1.0 times the measured one, and 0.7 to 1.6 for eight in ten. Such cells' Young's moduli average about a fifth under the measured ones, so the speeds are probably a tenth low.", "longitudinal_and_transverse_speeds_km_per_s": [4.19, 2.26], "at_300_k_w_per_m_k": 0.81, "at_high_temperature_w_per_m_k": 0.88}, "thermodynamics": {"method": "Our harmonic sums over the same r²SCAN+rVV10 modes of our DFT code, at constant volume.", "known_error": "They weren't checked against measurements. They leave out anharmonicity, expansion, the glass transition and the configurational entropy.", "heat_capacity_j_per_g_k": {"100 K": 0.206, "150 K": 0.292, "200 K": 0.356, "250 K": 0.404, "300 K": 0.441, "400 K": 0.491, "500 K": 0.52, "600 K": 0.539}, "vibrational_entropy_at_300_k_j_per_k_and_mole_of_atoms": 21.5, "zero_point_energy_mev_per_atom": 69.1}, "vibrations": {"method": "Our sums over the same harmonic r²SCAN+rVV10 modes and Allen–Feldman diffusivities of our DFT code, with the cells pooled. A participation ratio is 1 where all atoms share a mode's energy equally.", "known_error": "They weren't checked against measurements. In four cells of various glasses, VASP's wavenumbers agreed within about 5 cm⁻¹ (root mean square). So small a cell describes the lowest band poorly, and overstates a localised mode's participation ratio.", "columns": ["per cent of the modes", "their mean diffusivity in mm²/s", "per cent of the conductivity at 300 K", "their mean participation ratio at Γ", "per cent of the infrared intensity at Γ, by the Born charges of every cell"], "by_wavenumber_per_cm": {"0 to 50": [2.6, 0.627, 8.4, 0.21, 0.1], "50 to 100": [9.5, 0.403, 19.3, 0.29, 0.9], "100 to 150": [11.2, 0.349, 19.4, 0.35, 1.9], "150 to 200": [9.8, 0.301, 14.2, 0.4, 3.6], "200 to 250": [8.6, 0.26, 10.3, 0.41, 4.0], "250 to 300": [7.5, 0.217, 7.2, 0.38, 5.0], "300 to 350": [7.1, 0.192, 5.7, 0.35, 5.3], "350 to 400": [5.4, 0.154, 3.3, 0.26, 5.0], "400 to 450": [4.8, 0.126, 2.2, 0.18, 6.2], "450 to 500": [4.7, 0.134, 2.1, 0.17, 7.5], "500 to 550": [4.8, 0.138, 2.1, 0.16, 7.6], "550 to 600": [3.1, 0.111, 1.0, 0.12, 4.8], "600 to 650": [2.3, 0.087, 0.5, 0.07, 5.1], "650 to 700": [1.8, 0.107, 0.4, 0.08, 5.4], "700 to 750": [3.7, 0.131, 1.0, 0.12, 12.6], "750 to 800": [3.9, 0.176, 1.2, 0.13, 9.7], "800 to 850": [3.6, 0.149, 0.8, 0.12, 6.9], "850 to 900": [3.0, 0.148, 0.6, 0.09, 5.4], "900 to 950": [1.6, 0.07, 0.1, 0.05, 2.0], "950 to 1000": [1.0, 0.012, 0.0, 0.03, 1.0]}}, "dielectric_response": {"method": "Perturbation theory in r²SCAN+rVV10 by our DFT code, on a shifted 2×2×2 mesh, with the ions' part from the harmonic modes at Γ. One soft mode can dominate that part in a cell, so these are medians over every cell.", "known_error": "These weren't themselves checked against measurements. In 356 oxide cells both constants were a median 2% above those of a method in VASP, whose static constant erred by about 25% against measured oxides. That one was 1.6 to 1.8 times too high for five of nine films with much La or Zr, and only 0.4 to 0.6 of the four highest measured constants, those of Nb₂O₅, SrTa₂O₆, LaLuO₃ and a bismuth borate.", "electronic_dielectric_constant": 3.64, "static_dielectric_constant": 11.1, "mean_born_charges_e": {"Ge": 3.4, "O": -1.89, "W": 5.06, "Zn": 2.24}}, "run_times": ["r²SCAN+rVV10 relaxation, perturbation theory with a field and Allen–Feldman sums in our DFT code, 6 runs (98 to 101 atoms): 547 to 599 s each on 16 vCPUs (AMD EPYC)."]}